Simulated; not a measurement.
{"formula": "Yb3Co", "space_group": "Pnma", "property": "magnetic ground state among collinear orders", "method": {"name": "r²SCAN", "program": "dft", "known_error": "On metals of V to Ni other than oxides and halides in our tests, it told rightly whether a magnet has a net moment or is an antiferromagnet in 82 of 96, made strong magnets' net moments 14% too large on average, and gave moments to 13 of 22 that have no magnetic order. Its competing phases and elements may have used any of our builds. Put on one zero, their energies agreed within 0.13 meV per atom in nine of ten, but about one magnetic run in fifty ended in another state."}, "notes": ["The moments are spins alone, and a site's is that within a sphere whose radius is about 0.4 of its atom's shortest bond.", "A label such as Yb1 counts that element's sites, in the structure's order.", "The values with spin–orbit coupling rest on a further run, with no atom moved and the spins started along c. All the others leave it out.", "r²SCAN binds trivalent Yb too weakly, by about 0.6 eV for each Yb atom beyond its usual error, and divalent YbCl₂ by 0.4, in our tests against measurement. It also puts Yb's filled 4f levels too high, which narrows the gap of a compound of divalent Yb or closes it. r²SCAN puts the magnetic metals Cr, Fe and Co too low in energy beside many of their compounds, so one that has been made can seem unstable, most of all where that element is among its competing phases.", "Plain r²SCAN's moments in the antiferromagnetic metals that we tested were about right where the measured ones are large, but 1 to 2 μB too high where those are about 2 μB or less. Plain r²SCAN also gives moments, small or large, to many metals that have no magnetic order."], "caution": "Some of these results are doubtful; see the notes after them.", "structure": {"cell": {"a": 7.344, "b": 9.135, "c": 6.188}, "sites": [["Yb", "4c", 0.0376, 0.25, 0.1353], ["Yb", "8d", 0.1737, 0.0638, 0.6575], ["Co", "4c", 0.3789, 0.25, 0.9475]], "relaxed_in": "r²SCAN", "starting_structure": "a calculated one from the Materials Project"}, "values": {"magnetic_order": "antiferromagnetic", "kind_of_order_is_decided_in_this_method": true, "net_moment_μB_per_formula_unit": 0.0, "site_moments_μB": {"Yb1": [0.11, -0.11], "Yb2": [0.12, -0.12], "Co": [1.29, -1.29]}, "with_spin_orbit": {"sizes_of_spin_moments_μB": {"Co": 1.23}}, "without_it_on_the_same_k_points": {"sizes_of_spin_moments_μB": {"Co": 1.28}}, "list_of_orders": [{"order": "the ground state's order (spins opposed in none of the Co–Co pairs at 4.41 Å, half at 4.94 Å and all at 5.21 Å)", "energy_meV_per_magnetic_atom": -9.6}, {"order": "spins opposed in none of the Co–Co pairs at 4.41 Å, all at 4.94 Å and none at 5.21 Å", "energy_meV_per_magnetic_atom": -8.1}, {"order": "parallel spins", "energy_meV_per_magnetic_atom": 0}, {"order": "spins opposed in none of the Co–Co pairs at 4.41 Å, half at 4.94 Å and none at 5.21 Å", "energy_meV_per_magnetic_atom": 0.7}, {"order": "spins opposed in all of the Co–Co pairs at 4.41 Å, all at 4.94 Å and all at 5.21 Å", "energy_meV_per_magnetic_atom": 16.5}]}, "ground_state": {"method": "r²SCAN", "program": "dft", "energy_above_hull_meV_per_atom": 84}, "notes_on_the_results": {"notes": ["By their coarse meshes of k-points, the list's energies can be several meV off.", "Spins are parallel out to 4.41 Å, and opposed in half of the Co–Co pairs at 4.94 Å and in all at 5.24 Å. The spins form (011) layers 2.0 to 3.1 Å apart, two up and two down.", "This is the lowest state found from 14 collinear starts. The list's distances and energies, per Co, are from rougher runs with fewer k-points, on the structure relaxed from parallel spins. With the two compared states relaxed and with the full k-points, this state lies 14.0 meV per Co below parallel spins. The list leaves out further states, from +2.7 up.", "By our own fit to the orders' energies, the couplings compete. So a non-collinear order, which this search leaves out, may be lower.", "In its magnetic order, a distortion strains the crystal by up to 0.3% and shifts atoms by up to 0.03 Å, which is averaged out in the structure that is given.", "Spin–orbit coupling takes the ground state's density of states at the Fermi level from 1.52 to 3.80 per eV per atom. So large a change may come from a sharp peak, and is then unreliable."]}}